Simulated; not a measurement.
{"formula": "CsRb2CrF6", "space_group": "P-1", "property": "electric field gradients and quadrupole couplings", "method": {"name": "r²SCAN+U (U = 1 eV on Cr)", "program": "dft", "known_error": "In our tests on 74 crystals, none a known magnet or with a U, 83 quadrupole couplings lay typically 10% from the measured ones, but small ones can be far off, and in four salts with nearly degenerate d orbitals Fe's Mössbauer splittings were mostly 1.6 to 3 times too large."}, "notes": ["The gradients are for atoms at rest. Vzz is the tensor's principal value of largest size. A coupling is the size of eQVzz/h, for the isotope's tabulated quadrupole moment Q (Stone, IAEA, INDC(NDS)-0833, 2021). A site's number counts its element's sites in the structure's order.", "The gradients are those of the magnetic state, whose order, uneven filling of the orbitals or slight distortion can give a site a gradient or an asymmetry that the structure's symmetry forbids. Where it makes a site's atoms differ, the largest is given. An NQR line leaves out the hyperfine field of that order, which would split it.", "The remaining notes are on the crystal's structure and ground state.", "In our tests on five chlorides and bromides, the gap in r²SCAN with a U was up to 1.5 eV too narrow. We have tested no fluoride, whose gap may be several eV too narrow.", "r²SCAN+U can choose the wrong magnetic order, or give one to a crystal that really has none."], "caution": "Some of these results are doubtful; see the notes after them.", "structure": {"cell": {"a": 6.204, "b": 6.449, "c": 6.498, "alpha": 63.48, "beta": 62.9, "gamma": 62.19}, "sites": [["Cs", "1a", 0, 0, 0], ["Rb", "2i", 0.2467, 0.2593, 0.2716], ["Cr", "1h", 0.5, 0.5, 0.5], ["F", "2i", 0.2257, 0.366, 0.6572], ["F", "2i", 0.2696, 0.7893, 0.6016], ["F", "2i", 0.4121, 0.6505, 0.2052]], "relaxed_in": "r²SCAN+U (U = 1 eV on Cr)", "starting_structure": "a calculated one from the Alexandria database"}, "values": {"sites": {"Cs": {"Vzz_1e21_V_per_m2": -7.06, "asymmetry": 0.94, "isotope": "133Cs", "quadrupole_coupling_size_MHz": 0.585, "highest_NQR_line_MHz": 0.114}, "Rb": {"Vzz_1e21_V_per_m2": -2.6, "asymmetry": 0.93, "Vzz_axis": "at 85° to its shortest bond (to F)", "isotope": "87Rb", "quadrupole_coupling_size_MHz": 8.38, "highest_NQR_line_MHz": 4.76}, "Cr": {"Vzz_1e21_V_per_m2": 0.159, "asymmetry": 0.68, "isotope": "53Cr", "quadrupole_coupling_size_MHz": 0.575, "highest_NQR_line_MHz": 0.309}, "F1": {"Vzz_1e21_V_per_m2": 7.13, "asymmetry": 0.06}, "F2": {"Vzz_1e21_V_per_m2": 7.28, "asymmetry": 0.14}, "F3": {"Vzz_1e21_V_per_m2": 7.46, "asymmetry": 0.11}}}, "ground_state": {"method": "r²SCAN+U", "program": "dft", "energy_above_hull_meV_per_atom": 36, "magnetic_order": "ferromagnetic", "kind_of_order_is_decided_in_this_method": false}, "notes_on_the_results": {"notes": ["Where the asymmetry is near 1, Vzz's sign and axis say little.", "The remaining notes are on the crystal's structure and ground state.", "The magnetic order is undecided, since the lowest states are too close to rank with confidence.", "The gap depends on the order: in r²SCAN+U and on the same k-points, another state, with opposed spins and no net moment, has a gap that is 0.09 eV wider."]}, "run_times": {"this_property": ["r²SCAN+U single point with electric field gradients (10 atoms, 6×6×6 k-mesh, spin-polarised): 30 s on 16 vCPUs (Intel Xeon)."]}}